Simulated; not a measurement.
{"formula": "SrCaCu2F8", "space_group": "I-4", "property": "Bader charges", "method": {"name": "r²SCAN+U (U = 3 eV on Cu), with Bader's analysis of the density", "program": "our DFT code", "known_error": "In our tests on over 100 crystals, our DFT code's and VASP's mean charges of an element differed by 0.01 e in the median, and by about 0.3 e at most, in perchlorates, where our DFT code's match a calculation with all the electrons."}, "notes": ["A Bader charge is not an oxidation state: in a salt it's usually smaller, and in an alloy it also counts how the atoms share the space.", "Our own script averages the atoms' charges, and gives any maximum of the density on a bond between two like atoms of a non-metal or metalloid to those atoms.", "The remaining notes are on the crystal's structure and ground state.", "In our tests on five chlorides and bromides, the gap in r²SCAN with a U was up to 1.5 eV too narrow. We have tested no fluoride, whose gap may be several eV too narrow.", "r²SCAN+U can choose the wrong magnetic order, or give one to a crystal that really has none."], "structure": {"cell": {"a": 5.521, "c": 10.681}, "sites": [["Sr", "2a", 0, 0, 0], ["Ca", "2c", 0, 0.5, 0.25], ["Cu", "2b", 0, 0, 0.5], ["Cu", "2d", 0, 0.5, 0.75], ["F", "8g", 0.1328, 0.291, 0.436], ["F", "8g", 0.1593, 0.783, 0.8077]], "relaxed_in": "r²SCAN+U (U = 3 eV on Cu)", "starting_structure": "a calculated one from the Alexandria database"}, "values": {"mean_charges_e": {"Sr": 1.73, "Ca": 1.71, "Cu": 1.41, "F": -0.78}, "mean_basin_volumes_Å3": {"Sr": 15.7, "Ca": 11.2, "Cu": 11.4, "F": 14.1}}, "ground_state": {"method": "r²SCAN+U", "program": "our DFT code", "energy_above_hull_meV_per_atom": 75, "magnetic_order": "ferrimagnetic"}, "notes_on_the_results": {"notes": ["The remaining notes are on the crystal's structure and ground state.", "Its opposed Cu moments are equal, as in an antiferromagnet, and it counts as ferrimagnetic only because no symmetry relates their sites."]}, "run_times": {"this_property": ["Our DFT code, r²SCAN+U single point with Bader charges (12 atoms, 256 k-points, spin-polarised): 88 s on 4 vCPUs (Intel Xeon)."]}}